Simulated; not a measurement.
{"formula": "Nb2Ga", "space_group": "I4/mcm", "property": "Bader charges", "method": {"name": "r²SCAN, with Bader's analysis of the density", "program": "our DFT code", "known_error": "In our tests on over 100 crystals, our DFT code's and VASP's mean charges of an element differed by 0.01 e in the median, and by about 0.3 e at most, in perchlorates, where our DFT code's match a calculation with all the electrons."}, "notes": ["A Bader charge is not an oxidation state: in a salt it's usually smaller, and in an alloy it also counts how the atoms share the space.", "Our own script averages the atoms' charges, and gives any maximum of the density on a bond between two like atoms of a non-metal or metalloid to those atoms.", "Electrons between the atoms, as in an electride, count as an atom's unless the density has a maximum there."], "caution": "The crystal's structure or ground state is in some doubt; see the notes after the results.", "structure": {"cell": {"a": 6.276, "c": 5.19}, "sites": [["Nb", "8h", 0.1554, 0.6554, 0], ["Ga", "4a", 0, 0, 0.25]], "relaxed_in": "r²SCAN", "starting_structure": "a calculated one from the Alexandria database"}, "values": {"mean_charges_e": {"Nb": 0.56, "Ga": -1.12}, "mean_basin_volumes_Å3": {"Nb": 17.1, "Ga": 16.8}}, "ground_state": {"method": "r²SCAN", "program": "our DFT code", "energy_above_hull_meV_per_atom": 39, "magnetic_order": "none"}, "notes_on_the_results": {"notes": ["The remaining notes are on the crystal's structure and ground state.", "Another structure of this formula, one built by analogy with a form of Nb₂Al, in space group P4_2/mnm, lies 26 meV per atom below the crystal."]}, "run_times": {"this_property": ["Our DFT code, r²SCAN single point with Bader charges (6 atoms, 864 k-points): 12 s on 4 vCPUs (AMD EPYC)."]}}